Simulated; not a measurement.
{"formula": "CaGe2O5", "space_group": "Pbam", "property": "doping limits", "method": {"name": "r²SCAN supercells of the charged native defects, at one k-point, corrected for their size, and set against HSE06's band edges", "program": "VASP 6.6.1, with our DFT code for the band edges and the permittivity, and pydefect 0.10.1 for the correction", "known_error": "Where two crystals' limits differed by 0.75 eV or more, the one with the lower value had reached the higher measured carrier density in 26 of 26 p-type pairs, mostly against three oxides, and 36 of 47 n-type ones, and in wide gaps the limits can be too hopeful by 0.7 eV or more."}, "notes": ["The limits are from vacancies of Ca, Ge and O; interstitial Ca, Ge and O; the antisites O on Ca, O on Ge, Ca on O, Ge on O, Ge on Ca and Ca on Ge. Of the sites of O, only three were calculated. Net charges are in brackets, with any spin. With its electrons paired, each is taken at its usual charges, or, if it has none, at growing charges of both signs, up to one that is too great for it, and beyond 4 only as far as its ions' full charges lead. Unpaired electrons are tried where one of those states has a level for them. A listed state needn't be the defect's stable one anywhere in the gap, and at a high charge may include carriers that the host traps beside it. The supercell has 128 atoms, and its images lie 11.4 Å apart. There, at one mean-value k-point, away from Γ, VASP relaxed 130 defect structures with PBEsol, and then, with r²SCAN, each defect's best at each charge that it held. A relaxation stops, often at its first step in the second functional, once it is predicted to gain under 4 meV more in the first or 8 meV in the second, and that gain is counted. One that runs out of steps may have up to 50 meV left. The size correction (after Kumagai and Oba) uses a static permittivity of 9.2 to 10.8 by axis.", "A limit is the Fermi level at which the first of these native defects costs nothing, and says nothing of whether a dopant dissolves or is shallow.", "The remaining notes are on the crystal's structure and ground state.", "The measured crystal that matches it was made under high pressure, and may be only metastable at normal pressure.", "The gap in r²SCAN is typically 20 to 30% too narrow, by our tests."], "caution": "Some of these results are doubtful; see the notes after them.", "structure": {"cell": {"a": 7.314, "b": 8.294, "c": 5.722}, "sites": [["Ca", "4g", 0.1352, 0.3337, 0], ["Ge", "4e", 0, 0, 0.2466], ["Ge", "4h", 0.1086, 0.6458, 0.5], ["O", "4f", 0, 0.5, 0.2918], ["O", "4g", 0.1573, 0.0552, 0], ["O", "4h", 0.1567, 0.0719, 0.5], ["O", "8i", 0.1057, 0.7926, 0.2602]], "relaxed_in": "r²SCAN", "starting_structure": "a measured one from the Crystallography Open Database"}, "values": {"host_band_gap_eV": 4.88, "p_type_limit_above_valence_band_eV": 1.65, "n_type_limit_below_conduction_band_eV": -0.24, "growth_for_these_limits": "the best for each doping"}, "ground_state": {"method": "r²SCAN", "program": "our DFT code", "energy_above_hull_meV_per_atom": 0, "magnetic_order": "none"}, "notes_on_the_results": {"notes": ["Aligned by the mean electrostatic potential, HSE06's valence-band top lies 0.79 eV below r²SCAN's, and its conduction-band bottom 0.33 eV above r²SCAN's, whose gap is 3.76 eV with the supercell's settings. The chemical potentials are bounded by the crystal's competing phases, calculated in our DFT code with r²SCAN at 0 K, and by O₂ at 1000 K and 1 bar, with free energies from CODATA and the NIST-JANAF tables. Any lower form of its own formula is ignored.", "p-type limit: 1.65 eV, counted from the valence-band top into the gap. With the Fermi level there, the O vacancy (2+) costs nothing. This is in the growth that favours p-type doping most, with chemical potentials, counted from the elements at 0 K, of −5.98 eV for Ca, −3.40 eV for Ge and −1.10 eV for O, in equilibrium with O₂ gas at 1000 K and 1 bar and solid CaGeO₃ from the Materials Project.", "In that growth, with the Fermi level at the valence-band top, the formation energies, in the order in which the donors would pin it, are −3.29 eV for the O vacancy (2+), −2.36 eV for Ge on Ca (2+), −2.84 eV for Ge on Ca (3+, spin 1/2), −3.21 eV for interstitial Ge (4+), −3.01 eV for Ge on O (6+), −1.53 eV for Ca on O (4+), −1.52 eV for Ge on O (5+, spin 1/2), −0.59 eV for Ge on O (4+), 0.12 eV for interstitial Ge (3+, spin 1/2), 0.78 eV for interstitial Ca (2+), 1.54 eV for Ca on O (3+, spin 1/2), 2.11 eV for Ge on O (3+, spin 1/2), 0.93 eV for Ge on Ca (+, spin 1/2), 1.98 eV for interstitial Ge (2+), 3.69 eV for Ca on O (2+), 3.88 eV for Ge on O (2+), 5.53 eV for O on Ge (2+, spin 1), 5.67 eV for O on Ca (2+, spin 1), 5.50 eV for O on Ca (+, spin 1/2), 5.60 eV for interstitial Ca (+, spin 1/2), 5.83 eV for interstitial Ge (+, spin 1/2) and 6.61 eV for O on Ge (+, spin 1/2). Where a defect costs more at a greater charge, by these energies it never takes that charge with the Fermi level in the gap. Around the O vacancy (2+), its 2 nearest Ge (at first 1.87 Å away) move about 0.25 Å outwards.", "n-type limit: −0.24 eV, counted from the conduction-band bottom into the gap, and so inside the band. Only with the Fermi level there would the Ca vacancy (2−) cost nothing. In a gap this wide, the error in that edge leaves it open whether n-type doping is hindered. This is in the growth that favours n-type doping most, with chemical potentials, counted from the elements at 0 K, of −4.28 eV for Ca, 0.00 eV for Ge and −2.80 eV for O, in equilibrium with elemental Ge and solid CaGeO₃ from the Materials Project.", "In that growth, with the Fermi level at the conduction-band bottom, the formation energies, in the order in which the acceptors would pin it, are 0.48 eV for the Ca vacancy (2−), 2.13 eV for the Ge vacancy (4−), 1.20 eV for interstitial O (2−), 1.29 eV for Ca on Ge (2−), 2.64 eV for O on Ca (4−), 3.38 eV for the Ge vacancy (3−, spin 1/2), 4.02 eV for O on Ca (3−, spin 1/2), 7.20 eV for O on Ge (4−), 4.39 eV for Ge on O (2−), 7.46 eV for O on Ge (3−, spin 1/2), 5.33 eV for O on Ca (2−), 2.94 eV for interstitial O (−, spin 1/2), 3.75 eV for the Ca vacancy (−, spin 1/2), 7.68 eV for Ca on O (2−), 3.97 eV for Ca on Ge (−, spin 1/2), 8.44 eV for O on Ge (2−), 5.26 eV for Ge on O (−, spin 1/2), 7.60 eV for O on Ca (−, spin 1/2), 7.75 eV for Ca on O (−, spin 1/2) and 10.44 eV for O on Ge (−, spin 1/2). For O on Ge (6−) there is only a rough estimate from PBEsol, by which it would pin the Fermi level later. Around the Ca vacancy (2−), its 8 nearest O (at first 2.32 to 2.53 Å away) move by up to 0.2 Å outwards.", "HSE06 often falls short in a gap this wide. DD-RSH-CAM, a hybrid whose exact exchange follows the crystal's screening in r²SCAN, puts the band edges 6.4 eV apart, by our DFT code and without spin–orbit coupling. In oxides that is often 0.5 eV or more too wide. With its edges in place of HSE06's, the same defects would give a p-type limit of 2.75 eV and an n-type limit of 0.22 eV. In our tests on four oxides and nitrides, published n-type limits lay within about 0.2 eV of DD-RSH-CAM's, and three p-type ones between the two hybrids'.", "O on Ca (4+), O on Ca (3+), O on Ge (4+) and O on Ge (3+) are left out, since each doesn't hold that charge here, and takes electrons from the valence band or from distant atoms. Ca on O (4−), Ca on O (3−), Ge on O (4−) and Ge on O (3−) are left out, since each doesn't hold that charge here, and gives electrons to the conduction band or to distant atoms. Whether a defect holds a charge was tested only in PBEsol or r²SCAN, so a state that is left out might be held with the Fermi level between r²SCAN's band edge and HSE06's. The n-type limit lies beyond r²SCAN's own band edge, so such a state could pin the Fermi level sooner. A hole or an electron in a wide orbital that is made of a band's own states is taken to move with that band's edge from r²SCAN to HSE06. The formation energies above include that change, which is 0.33 eV for interstitial Ca (+, spin 1/2) and 0.79 eV for O on Ca (2+, spin 1)."]}, "run_times": {"this_property": ["Our DFT code, r²SCAN single point (32 atoms, 24 k-points): 15 s on 4 vCPUs (AMD EPYC).", "Our DFT code, HSE06 single point with band energies (32 atoms, 16 k-points, bands at 1 k-point): 75 s on 16 vCPUs (AMD EPYC).", "Our DFT code, r²SCAN single point with band energies (32 atoms, 60 k-points, bands at 4 k-points): 20 s on 4 vCPUs (AMD EPYC).", "Our DFT code, r²SCAN DFPT Γ-point phonons, permittivity and Born charges with their ground state (32 atoms, 24 k-points, further k-points of its own for the field's response): 90 s on 16 vCPUs (AMD EPYC).", "pydefect, finite-size charge corrections, 174 runs: 2 to 4 s each on 4 vCPUs, summing to 7.1 min.", "Our DFT code, r²SCAN DFPT permittivity and Born charges with their ground state (32 atoms, 24 k-points, further k-points of its own for the field's response): 35 s on 16 vCPUs (AMD EPYC).", "Our DFT code, RPA@r²SCAN dielectric matrix at one q-point with its ground state (32 atoms, 2 k-points, 1,448 empty bands, 150 eV screening cutoff): 47 s on 16 vCPUs (AMD EPYC).", "Our DFT code, DD-RSH-CAM single point (32 atoms, 16 k-points): 86 s on 16 vCPUs (AMD EPYC).", "Our DFT code, DD-RSH-CAM's screened stand-in single point with band energies (32 atoms, 16 k-points, bands at 1 k-point): 89 s on 16 vCPUs (AMD EPYC).", "Its runs, timed or not, include those on the perfect crystal, and any on an element, but not those behind its hull of competing phases."]}}